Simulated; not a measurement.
{"formula": "YSbS3", "space_group": "P2_1/m", "property": "point defect", "of": {"defect": "Mg on Y's site"}, "method": {"name": "DD-RSH-CAM supercell at one k-point, with the atoms held where r²SCAN+rVV10 left them after a search in PBEsol, and corrected for its size", "program": "VASP 6.6.1, with our DFT code for the band gap and the permittivities, our DFT code for the step to the valence-band top, and pydefect 0.10.1 for the correction", "known_error": "Four deep acceptors' levels were 0.4 to 1.2 eV deeper than measured. Any check of this hybrid's levels against measurement, here or in the notes, used r²SCAN's step from the supercell's highest filled level to the valence-band top. None was repeated with the hybrid's own step, which is used here. That step is calculated in our DFT code, and is taken to be the same in VASP."}, "notes": ["Charges from +1 to −1 were calculated, in a supercell of 50 atoms whose images lie 11.0 Å apart. There, at one mean-value k-point, away from Γ, VASP relaxed nine defect structures with PBEsol, and then, with r²SCAN+rVV10, the best at each charge that the defect held. A relaxation stops, often at its first step in the second functional, once it is predicted to gain under 4 meV more in the first or 8 meV in the second, and that gain is counted. One that runs out of steps may have up to 50 meV left. The size correction (after Kumagai and Oba) uses a static permittivity of 14 to 41 by axis.", "This Mg has no valence electron left to give once the defect's charge is −1, so at +1 the further holes are on the host's atoms. Only the nearest neighbours are listed, so longer bonds may be left out.", "The remaining notes are on the crystal's structure and ground state.", "Without spin–orbit coupling, a narrow gap in r²SCAN+rVV10 of a compound of Sb, Te, Hg or Tl can be too wide as well as too narrow."], "caution": "Some of these results are doubtful; see the notes after them.", "values": {"host_band_gap_eV": 1.46, "stable_charges": [1, -1], "further_charges_may_be_stable": true, "transition_levels": [{"charges": "+1/-1", "above_valence_band_eV": null, "below_conduction_band_eV": null}]}, "structure": {"cell": {"a": 7.529, "b": 3.992, "c": 7.664, "beta": 94.54}, "sites": [["Y", "2e", 0.0853, 0.25, 0.241], ["Sb", "2e", 0.4096, 0.25, 0.8234], ["S", "2e", 0.1298, 0.25, 0.6258], ["S", "2e", 0.462, 0.25, 0.3345], ["S", "2e", 0.8115, 0.25, 0.9727]], "relaxed_in": "r²SCAN+rVV10", "starting_structure": "a calculated one from the Alexandria database"}, "ground_state": {"method": "r²SCAN+rVV10", "program": "our DFT code", "energy_above_hull_meV_per_atom": 32, "magnetic_order": "none"}, "notes_on_the_results": {"notes": ["VASP then ran DD-RSH-CAM on three of the defect's structures and on the perfect cell, with the atoms held. Those are the states that were stable in r²SCAN or might become so, and the hybrid hasn't tested any other charge. The valence-band top is the perfect cell's highest level, moved by DD-RSH-CAM's own step from its k-point to the true top, and the gap of 1.5 eV is DD-RSH-CAM's by our DFT code. These values leave out spin–orbit coupling, which narrows the ground state's gap by 0.02 eV. The step from the perfect cell's highest filled level to the valence-band top is 0.38 eV, by two DD-RSH-CAM runs in our DFT code on r²SCAN+rVV10's structures: the perfect supercell at its one k-point, and the crystal's own cell on a k-mesh. Having only one k-point shifts that level, usually downwards through the exact exchange, and counting the step from it cancels that error. DD-RSH-CAM's share of exact exchange falls from 100% at short range to 11% at long range, which is the inverse of the crystal's electronic permittivity, and is half way between at 0.4 Å.", "As the Fermi level rises through the gap, the defect's charge goes from +1 to −1. A charge between +1 and −1 may be stable too.", "At a charge of −1, it has 6 S at 2.60 to 2.97 Å, where Y had 7 S at 2.73 to 2.94 Å (of which 1 S is now 3.26 Å away), and lies 0.3 Å off the site. At a charge of +1, it has 7 S at 2.58 to 2.87 Å, where Y had 7 S at 2.73 to 2.94 Å, and lies 0.4 Å off the site, and one S atom has moved 0.8 Å towards the defect's site, and two S have formed a bond of 2.13 Å.", "In DD-RSH-CAM some of the charge is in a band at a charge of 0, so that state is left out.", "A charge of 0 came out stable in r²SCAN, and here its energy is only an estimate, so the level that skips it may be false.", "The level (+1/−1) lies so near the valence-band top that the charge +1 may not be stable.", "With two or more holes, this defect may have a lower structure than the search found, since the atoms around it can then bond or move in more ways than were tried. So the values that this is likeliest to change aren't given, and the others are for the structures that were found.", "The remaining notes are on the crystal's structure and ground state.", "The crystal's relaxation moved far from the starting structure.", "The crystal's strongest bonds, judged by their lengths, formed layers before its relaxation, and now form a three-dimensional network."]}, "run_times": {"this_property": ["Our DFT code, r²SCAN DFPT permittivity and Born charges with their ground state (10 atoms, 90 k-points, further k-points of its own for the field's response): 24 s on 16 vCPUs (AMD EPYC).", "Our DFT code, RPA@r²SCAN dielectric matrix at one q-point with its ground state (10 atoms, 2 k-points, 958 empty bands, 150 eV screening cutoff): 14 s on 16 vCPUs (Intel Xeon).", "Our DFT code, DD-RSH-CAM single point (10 atoms, 72 k-points): 80 s on 16 vCPUs (Intel Xeon).", "Our DFT code, DD-RSH-CAM's screened stand-in single point with band energies (10 atoms, 72 k-points, bands at 1 k-point): 4.3 min on 16 vCPUs (Intel Xeon).", "Our DFT code, r²SCAN single point, 2 runs (10 atoms): 9 s (40 k-points) and 15 s (168 k-points) on 4 vCPUs (AMD EPYC).", "Our DFT code, r²SCAN single point with band energies (10 atoms, 40 k-points, bands at 93 k-points): 6 s on 16 vCPUs (AMD EPYC).", "Our DFT code, r²SCAN single point with band energies (10 atoms, 40 k-points, bands at 11 k-points): 7 s on 4 vCPUs (AMD EPYC).", "Our DFT code, HSE06 single point with band energies (10 atoms, 72 k-points, bands at 1 k-point): 77 s on 16 vCPUs (Intel Xeon).", "Our DFT code, r²SCAN single point with band energies (10 atoms, 96 k-points, bands at 4 k-points): 10 s on 4 vCPUs (Intel Xeon).", "Our DFT code, r²SCAN DFPT Γ-point phonons, permittivity and Born charges with their ground state (10 atoms, 90 k-points, further k-points of its own for the field's response): 66 s on 16 vCPUs (Intel Xeon).", "pydefect, finite-size charge corrections, 10 runs: 2 to 3 s each on 4 vCPUs, summing to 22 s.", "Our DFT code, DD-RSH-CAM single point of the perfect supercell for the step to the valence-band top (50 atoms, 1 k-point): 10 s on 16 vCPUs (Intel Xeon).", "Our DFT code, DD-RSH-CAM single point with band edges for the step to the valence-band top (10 atoms, 112 k-points): 12 s on 16 vCPUs (Intel Xeon).", "Its runs, timed or not, include those on the perfect crystal, and the semilocal search for the defect's structures."]}}